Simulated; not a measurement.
{"formula": "BeBrF", "space_group": "P2_1/c", "property": "refractive index and optical absorption", "method": {"name": "r²SCAN+rVV10 by independent particles, moved to HSE06's gap, without excitons, local fields, phonons or spin–orbit coupling", "program": "dft", "known_error": "In our tests on 54 crystals with direct gaps over 1.2 eV, it missed the refractive index measured below the gap by 3% on average, while Abbe numbers were about a quarter too high, and absorption near the edge was often only half the measured."}, "notes": ["Local fields would lower the index and the absorption most for light polarised perpendicular to its layers. In our tests on four layered semiconductors, that index less the one within the layers was 0.2 to 0.6 too high, so a large birefringence may be half the real one, and a small one many times too small or of the wrong sign.", "The onsets rest on HSE06's gap, which is too narrow in such halides, and leave out excitons, which lower a real edge and so take back part of that error. In our tests on five, that gap lay from 1.5 eV under the measured edge of absorption to 0.3 above it.", "The remaining notes are on the crystal's structure and ground state.", "The gap of a halide in r²SCAN+rVV10 is typically 25 to 35% too narrow, by our tests."], "structure": {"cell": {"a": 7.114, "b": 4.713, "c": 6.98, "beta": 103.96}, "sites": [["Be", "4e", 0.1241, 0.1687, 0.2812], ["Br", "4e", 0.3108, 0.2573, 0.0781], ["F", "4e", 0.0568, 0.6421, 0.7604]], "relaxed_in": "r²SCAN+rVV10", "starting_structure": "a calculated one from the Alexandria database"}, "values": {"refractive_index_at_long_wavelengths": 1.63, "electronic_permittivity": 2.66, "refractive_index_at_589_nm": 1.65, "refractive_index_at_589_nm_by_polarisation": {"along b": 1.57, "perpendicular to the bc plane": 1.63, "along c": 1.74}, "birefringence_at_long_wavelengths": 0.157, "birefringence_at_589_nm": 0.167, "abbe_number": 51, "onset_of_direct_absorption_at_1_per_μm_eV": 7.14, "onset_above_band_gap_eV": 0.29, "onset_of_direct_absorption_at_10_per_μm_eV": 7.7, "direct_absorption_at_589_nm_per_μm": 0, "efficiency_of_an_ideal_solar_cell_0.5_μm_thick_by_direct_absorption_percent": 0.0}, "ground_state": {"method": "r²SCAN+rVV10", "program": "dft", "energy_above_hull_meV_per_atom": 14, "magnetic_order": "none"}, "notes_on_the_results": {"notes": ["Every transition is moved up by 0.71 eV, which makes the least direct gap 6.86 eV, as in HSE06. That is also its band gap.", "The transition across r²SCAN+rVV10's least direct gap, at Γ, is allowed: its Kane energy 2|p|²/m is 1.46 eV, as a mean over polarisations. That is summed over the 2 transitions within about 0.03 eV of the lowest.", "Some polarisation reaches 1 per μm at 6.90 eV, and at 7.64 eV all of them do, a spread of 0.75 eV. The first polarisation lies along c and the last perpendicular to the bc plane, 88° apart.", "Up to 14 eV, the mean ε₂, smoothed by 0.1 eV, has peaks of 4.4 at 9.0 eV, 4.8 at 9.8 eV and 4.3 at 12.1 eV."]}, "run_times": {"this_property": ["HSE06 single point with band energies (12 atoms, 24 k-points, bands at 5 k-points): 8 s on 16 vCPUs (AMD EPYC).", "r²SCAN+rVV10 single point with independent-particle optics (12 atoms, 72 k-points, 81 bands, k·p interpolation between the k-points): 32 s on 4 vCPUs (AMD EPYC).", "r²SCAN+rVV10 single point with independent-particle optics (12 atoms, 72 k-points, 1 k-point for the optics, 30 empty bands): 15 s on 4 vCPUs (AMD EPYC).", "Together these used 5.3 vCPU-minutes."]}}